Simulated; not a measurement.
{"formula": "SrAl2Si2O8", "space_group": "P-3c1", "property": "effective masses", "method": {"name": "r²SCAN without spin–orbit coupling or phonons, as the bare bands' conductivity masses, averaged over each edge's carriers at 300 K", "program": "The DFT code and BoltzTraP2 26.3.1", "known_error": "In our tests against HSE06 with spin–orbit coupling, r²SCAN's mean masses were 8% off for the electrons of 12 semiconductors and 13% off for the holes of nine, which were mostly too light."}, "notes": ["A carrier's mass is the harmonic mean over directions.", "The distance to the next band is the least at one k-point, among the states within 0.1 eV of the edge.", "The remaining notes are on the crystal's structure and ground state.", "The gap in r²SCAN is typically 20 to 30% too narrow, by our tests."], "values": {"electron_mass_mₑ": 0.48, "electron_masses_by_direction_mₑ": {"in the ab plane": 0.47, "along c": 0.51}, "electron_density_of_states_mass_mₑ": 0.48, "effective_density_of_conduction_states_at_300_K_per_cm3": 8.3e+18, "conduction_bottom_at": "Γ", "distance_to_the_next_conduction_band_eV": 0.53, "hole_mass_mₑ": 3.0, "hole_masses_by_direction_mₑ": {"in the ab plane": 5.2, "along c": 1.6}, "hole_density_of_states_mass_mₑ": 5.1, "effective_density_of_valence_states_at_300_K_per_cm3": 2.9e+20, "valence_top_at": "Γ", "distance_to_the_next_valence_band_eV": 0.0}, "structure": {"cell": {"a": 5.195, "c": 15.22}, "sites": [["Sr", "2b", 0, 0, 0], ["Al", "4d", "1/3", "2/3", 0.1446], ["Si", "4d", "1/3", "2/3", 0.3606], ["O", "4d", "1/3", "2/3", 0.2565], ["O", "12g", 0.0124, 0.41, 0.3993]], "relaxed_in": "r²SCAN", "starting_structure": "a calculated one from the Materials Project"}, "ground_state": {"method": "r²SCAN", "program": "dft", "energy_above_hull_meV_per_atom": 8, "magnetic_order": "none"}, "notes_on_the_results": {"notes": ["Two bands meet at the valence top.", "The remaining notes are on the crystal's structure and ground state.", "The crystal lies 8 meV per atom above another structure of this formula, one from OQMD in space group P2_1/c."]}, "run_times": {"this_property": ["r²SCAN single point with band energies, 6 runs (26 atoms, 36 k-points): from 9 s (bands at 57 k-points) to 55 s (bands at 320 k-points) on 16 vCPUs (AMD EPYC), summing to 2.2 min.", "BoltzTraP2, band interpolation and Boltzmann transport (26 atoms, 10 bands, 207 irreducible k-points): 18 s on 4 vCPUs (AMD EPYC).", "Together these used 37 vCPU-minutes."]}}